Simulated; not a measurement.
{"formula": "LiBaIn", "space_group": "I4/mmm", "property": "electric field gradients and quadrupole couplings", "method": {"name": "r²SCAN", "program": "dft", "known_error": "In our tests on 74 crystals, 83 quadrupole couplings of various elements lay typically 10% from the measured ones, and within 25% four times in five, though small ones can be far off."}, "notes": ["The gradients are for atoms at rest. Vzz is the tensor's principal value of largest size. A coupling is the size of eQVzz/h, for the isotope's tabulated quadrupole moment Q (Stone, IAEA, INDC(NDS)-0833, 2021).", "Spin–orbit coupling is left out, which can move the gradients at and beside In. In our tests it moved some heavy elements' by next to nothing, and Bi's in Bi₂Se₃ by over half."], "caution": "Some of these results are doubtful; see the notes after them.", "structure": {"cell": {"a": 5.085, "c": 15.594}, "sites": [["Li", "4c", 0, 0.5, 0], ["Ba", "4e", 0, 0, 0.171], ["In", "4e", 0, 0, 0.4059]], "relaxed_in": "r²SCAN", "starting_structure": "a guess, made by putting other elements into another crystal's structure, and relaxing or resizing it with learned potentials"}, "values": {"sites": {"Li": {"Vzz_1e21_V_per_m2": -0.21, "asymmetry": 0.89, "isotope": "7Li", "quadrupole_coupling_size_MHz": 0.204, "highest_NQR_line_MHz": 0.115}, "Ba": {"Vzz_1e21_V_per_m2": 3.99, "asymmetry": 0.0, "isotope": "137Ba", "quadrupole_coupling_size_MHz": 22.8, "highest_NQR_line_MHz": 11.4}, "In": {"Vzz_1e21_V_per_m2": -3.33, "asymmetry": 0.0, "Vzz_axis": "along c (towards a neighbouring In)", "isotope": "115In", "quadrupole_coupling_size_MHz": 62.2, "highest_NQR_line_MHz": 10.4}}}, "ground_state": {"method": "r²SCAN", "program": "dft", "energy_above_hull_meV_per_atom": 0, "magnetic_order": "none"}, "notes_on_the_results": {"notes": ["By Löwdin's projections, In's p orbital along the axis of Vzz holds 0.86 electrons, and the two across it 0.93 each on average. These counts move charge from anions to cations, so they compare only between sites with like neighbours, and to about 0.03 electron. In our tests an imbalance of under 0.2 electron followed the gradient poorly.", "At Li and Ba, a coarser mesh of k-points may change the gradient by up to a quarter, or by 0.04 × 10²¹ V/m² where it is small.", "Where the asymmetry is near 1, Vzz's sign and axis say little.", "The remaining notes are on the crystal's structure and ground state.", "Learned potentials relaxed some other structures of this formula and put them higher, and DFT didn't calculate them, so one may still be lower."]}, "run_times": {"this_property": ["r²SCAN single point with electric field gradients (6 atoms, 2,048 k-points): 10 s on 16 vCPUs (Intel Xeon).", "r²SCAN single point with electric field gradients (6 atoms, 972 k-points): 29 s on 4 vCPUs (Intel Xeon).", "r²SCAN single point (6 atoms, 512 k-points): 20 s on 4 vCPUs (Intel Xeon).", "Together these used 5.9 vCPU-minutes."]}}